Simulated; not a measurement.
{"material": "amorphous SiO₂/largely crystalline HfO₂ with an oxide layer of 50% B and 50% La", "family": "dipole layers between amorphous silica and largely crystalline hafnia", "design": {"dopant": "B", "codopant": "La", "share": 50}, "added_cations_1e14_per_cm2": {"B": 3.63, "La": 3.63}, "method": "Learned potentials made this structure. NEP89 quenched the two films, and PET-MAD relaxed them, and then, with every mass set to 25 u, melted the middle of the stack at 5000 K, held it at 3200 K for 4.5 ps, cooled it to 1400 K in 9 ps and then to 100 K, and relaxed it. r²SCAN at 500 eV (PAW, Γ point, dipole correction) then relaxed it for up to 12 steps, towards 0.12 eV/Å. Atoms tagged 0 stayed where the potentials put them, and those tagged 2 moved as one body. The undoped stacks' and crystalline oxides' values were calculated beforehand in the DFT code, with the same PAW files. A threshold shift is the vacuum step of a blank, which is the same stack with a layer of HfO₂, less this stack's.", "check_against_measurements": "This method missed its check: for six elements, differences between mean shifts were 0.32 V off, where 0.25 was allowed and predicting no change gives 0.44. That supports a large change's direction, and not its size. The other quantities are unchecked.", "limits": "There is no silicon channel, gate metal or fixed charge, and the layer was put at the interface by hand. The potentials have no explicit long-range electrostatics. PET-MAD's energies favour large dipoles more than r²SCAN's do, so it probably exaggerates differences between layers. The slab's free faces can set its gap. The melt's height is fixed by an assumed volume for each oxide, which the added thickness mostly repeats.", "note": "This is one small glass. Its step scatters from glass to glass by 0.6 to 1.2 V, depending on the layer, so only the mean of many is a prediction. A state's shares are as the DFT code divides it among the atoms, and another division would give other shares.", "zero_of_the_shifts": "The blank only adds HfO₂ to HfO₂, which should shift nothing, yet its vacuum step lies 0.26 ± 0.05 V from that of the stack with no layer, for an unknown cause. So the zero of these shifts is unsure by about that much, and those from the blank were mostly more negative than the measured ones.", "threshold_shift_of_all_cells_V": {"mean": -0.439, "standard_error": 0.071, "cells": 127, "mean_from_the_stack_with_no_layer": -0.179}, "r2SCAN": {"vacuum_step_hafnia_less_silica_eV": -0.776, "slab_gap_eV": 4.385, "highest_filled_state_shares": {"O": 0.94, "Si": 0.0, "Hf": 0.03, "B": 0.0, "La": 0.02}, "lowest_empty_state_shares": {"O": 0.39, "Si": 0.0, "Hf": 0.6, "B": 0.0, "La": 0.0}, "threshold_shift_V": -0.192, "largest_force_left_eV_per_angstrom": 0.073, "dopants": {"B": {"effective_coordination_number": 2.73, "oxygen_bond_angstrom": 1.343, "share_of_its_oxygens_on_Si": 0.0, "share_of_its_oxygens_on_Hf": 0.82}, "La": {"effective_coordination_number": 4.54, "oxygen_bond_angstrom": 2.349, "share_of_its_oxygens_on_Si": 0.31, "share_of_its_oxygens_on_Hf": 0.56}}, "Si_O_Si_bridges": 46, "oxygens_on_one_Si": 4, "O_O_bonds": 0}, "structure_from_the_learned_potentials": {"cell_angstrom": [10.5, 10.5, 29.0], "elements": "O O O Si O O Si O O Si Si Si O O Si Si O Si O Si O Si Si Si O O Si O Si O O O Si Si O O Si O O Si O O Si O O O O O O O O O O Si O Si Si O O Si O O O O O O O O Si O O O O Hf Hf O O O O O O O O Hf Hf O O Hf O O O Hf O O O O Hf Hf O O O O Hf O Hf O O O Hf O Hf Hf O O O O O Hf Hf Hf O O O Hf Hf O O Hf O Hf O O O Hf O Hf O O O O Hf O Hf O B O O O O B B O O La O O La O La La O O B O", "tags": "01101111001111000100001000001101110101111011110100001100111001111000101021211221222121121211111111222211122221221211122112212211122222112112221111111111111111111111", "positions_angstrom": [[9.99, 1.163, 5.285], [6.592, 1.233, 10.754], [3.96, 8.707, 13.052], [6.334, 0.602, 7.075], [10.121, 8.208, 9.245], [9.88, 4.213, 12.058], [8.247, 4.005, 11.853], [0.328, 9.197, 11.418], [8.33, 4.993, 7.777], [7.31, 4.896, 9.041], [10.432, 1.688, 9.159], [4.129, 8.622, 9.682], [8.259, 9.636, 10.562], [0.374, 2.87, 10.108], [10.016, 8.405, 7.665], [2.273, 7.023, 6.895], [2.165, 5.665, 5.997], [7.418, 6.724, 11.441], [5.89, 4.426, 8.361], [10.462, 2.546, 6.074], [2.137, 4.033, 8.066], [7.879, 7.685, 5.851], [3.595, 3.436, 11.309], [8.198, 4.75, 6.16], [9.816, 9.944, 7.164], [5.176, 10.099, 6.523], [4.969, 8.501, 6.745], [7.59, 0.715, 6.056], [5.035, 0.88, 11.04], [7.124, 6.305, 9.884], [8.616, 7.689, 7.289], [4.82, 9.973, 10.255], [0.714, 4.01, 11.15], [9.507, 8.62, 10.671], [2.608, 6.528, 8.42], [7.883, 3.914, 10.245], [9.007, 10.452, 5.84], [4.635, 3.589, 12.497], [3.606, 4.61, 10.165], [7.661, 0.452, 9.835], [2.437, 10.498, 11.8], [3.49, 7.952, 6.3], [4.69, 7.467, 12.322], [8.897, 7.403, 11.545], [8.9, 1.398, 9.521], [3.598, 4.544, 15.604], [8.546, 9.016, 5.088], [7.744, 2.973, 12.968], [6.987, 0.029, 8.44], [0.841, 7.789, 6.944], [8.214, 6.169, 5.318], [1.482, 3.083, 5.713], [4.199, 7.412, 10.77], [3.481, 10.266, 13.052], [6.249, 7.796, 6.007], [5.566, 3.624, 6.962], [2.39, 5.146, 9.235], [6.308, 7.644, 12.156], [0.894, 0.444, 9.54], [2.477, 4.132, 6.481], [10.492, 2.224, 7.657], [4.008, 2.04, 10.535], [4.804, 0.636, 12.629], [2.532, 9.007, 9.606], [4.346, 6.217, 13.303], [5.664, 2.043, 7.275], [4.088, 3.887, 6.334], [4.992, 8.235, 8.334], [1.576, 9.908, 10.582], [6.736, 4.058, 5.914], [1.112, 5.311, 10.246], [9.41, 3.754, 5.73], [3.642, 0.447, 21.898], [9.127, 0.366, 19.74], [2.23, 5.704, 22.383], [2.296, 7.472, 18.438], [2.455, 9.218, 20.294], [8.851, 2.205, 23.863], [8.852, 9.201, 23.864], [0.822, 9.344, 16.543], [1.115, 0.454, 22.098], [6.366, 3.955, 22.098], [0.793, 9.205, 23.91], [6.343, 5.711, 18.551], [10.146, 0.453, 23.49], [1.724, 5.66, 16.402], [5.604, 8.965, 16.791], [2.231, 9.203, 22.384], [7.76, 4.29, 18.199], [8.852, 5.705, 23.865], [8.292, 7.476, 15.262], [8.969, 4.136, 19.785], [10.496, 3.913, 18.346], [7.884, 0.308, 18.117], [7.651, 5.699, 20.262], [5.493, 0.905, 18.74], [3.755, 7.44, 19.782], [6.916, 2.316, 17.913], [8.894, 7.448, 21.906], [3.601, 9.201, 23.856], [8.894, 0.449, 21.907], [0.792, 2.204, 23.911], [1.099, 9.198, 18.527], [4.952, 9.077, 19.797], [1.086, 5.832, 18.52], [6.367, 0.456, 22.098], [3.641, 3.951, 21.9], [1.113, 3.954, 22.095], [4.894, 7.454, 23.485], [10.286, 7.356, 18.142], [7.482, 9.205, 22.391], [2.229, 2.205, 22.383], [7.71, 9.255, 20.26], [6.04, 2.204, 23.912], [4.96, 5.763, 20.04], [0.425, 2.983, 16.147], [3.796, 7.768, 15.856], [4.894, 0.453, 23.484], [10.146, 3.953, 23.489], [2.885, 6.485, 14.766], [2.953, 2.215, 20.164], [1.116, 7.453, 22.097], [6.367, 7.455, 22.1], [3.77, 4.02, 19.723], [4.894, 3.953, 23.484], [6.041, 5.703, 23.912], [6.618, 5.821, 16.159], [6.478, 9.44, 18.522], [10.198, 5.742, 20.061], [7.481, 2.205, 22.39], [3.599, 2.202, 23.854], [3.601, 5.705, 23.855], [0.794, 5.702, 23.91], [10.146, 7.453, 23.489], [6.646, 2.492, 15.966], [8.995, 7.464, 19.746], [3.643, 7.449, 21.899], [8.109, 2.242, 20.092], [0.26, 0.645, 18.722], [8.891, 3.952, 21.907], [7.481, 5.704, 22.392], [6.041, 9.206, 23.911], [3.762, 0.359, 19.695], [10.18, 9.082, 20.025], [4.733, 7.935, 16.81], [7.481, 5.38, 12.364], [1.366, 7.225, 13.927], [7.423, 7.495, 18.405], [10.153, 0.448, 14.623], [7.457, 6.698, 15.759], [2.72, 4.726, 16.643], [9.001, 2.375, 17.294], [4.799, 7.023, 17.89], [8.92, 2.157, 14.904], [2.744, 4.276, 17.942], [2.404, 5.607, 20.193], [1.71, 0.939, 16.182], [2.773, 10.471, 18.06], [10.332, 8.668, 14.638], [5.701, 4.047, 14.309], [5.392, 3.688, 18.573], [2.054, 3.517, 11.94], [10.168, 3.08, 17.274], [2.832, 0.198, 14.413]]}, "structure_after_r2SCAN": {"cell_angstrom": [10.5, 10.5, 29.0], "elements": "O O O Si O O Si O O Si Si Si O O Si Si O Si O Si O Si Si Si O O Si O Si O O O Si Si O O Si O O Si O O Si O O O O O O O O O O Si O Si Si O O Si O O O O O O O O Si O O O O Hf Hf O O O O O O O O Hf Hf O O Hf O O O Hf O O O O Hf Hf O O O O Hf O Hf O O O Hf O Hf Hf O O O O O Hf Hf Hf O O O Hf Hf O O Hf O Hf O O O Hf O Hf O O O O Hf O Hf O B O O O O B B O O La O O La O La La O O B O", "tags": "01101111001111000100001000001101110101111011110100001100111001111000101021211221222121121211111111222211122221221211122112212211122222112112221111111111111111111111", "positions_angstrom": [[9.99, 1.163, 5.285], [6.632, 1.313, 10.664], [4.123, 8.813, 13.003], [6.334, 0.602, 7.075], [10.147, 8.235, 9.239], [9.918, 4.181, 12.052], [8.286, 4.021, 11.804], [0.36, 9.261, 11.41], [8.33, 4.993, 7.777], [7.31, 4.896, 9.041], [10.489, 1.679, 9.155], [4.167, 8.67, 9.676], [8.281, 9.658, 10.569], [0.454, 2.821, 10.137], [10.016, 8.405, 7.665], [2.273, 7.023, 6.895], [2.165, 5.665, 5.997], [7.502, 6.752, 11.41], [5.89, 4.426, 8.361], [10.462, 2.546, 6.074], [2.137, 4.033, 8.066], [7.879, 7.685, 5.851], [3.64, 3.494, 11.262], [8.198, 4.75, 6.16], [9.816, 9.944, 7.164], [5.176, 10.099, 6.523], [4.969, 8.501, 6.745], [7.59, 0.715, 6.056], [5.07, 0.972, 10.934], [7.158, 6.313, 9.87], [8.616, 7.689, 7.289], [4.831, 10.064, 10.159], [0.759, 3.998, 11.15], [9.55, 8.662, 10.663], [2.608, 6.528, 8.42], [7.924, 3.915, 10.208], [9.007, 10.452, 5.84], [4.73, 3.649, 12.389], [3.616, 4.681, 10.14], [7.698, 0.468, 9.81], [2.506, 10.536, 11.775], [3.49, 7.952, 6.3], [4.835, 7.562, 12.289], [8.991, 7.405, 11.502], [8.96, 1.383, 9.51], [3.726, 4.595, 15.409], [8.546, 9.016, 5.088], [7.738, 2.972, 12.864], [6.987, 0.029, 8.44], [0.841, 7.789, 6.944], [8.214, 6.169, 5.318], [1.482, 3.083, 5.713], [4.314, 7.474, 10.756], [3.611, 10.356, 12.99], [6.249, 7.796, 6.007], [5.566, 3.624, 6.962], [2.379, 5.155, 9.225], [6.45, 7.739, 12.116], [0.961, 0.433, 9.487], [2.477, 4.132, 6.481], [10.492, 2.224, 7.657], [4.021, 2.113, 10.442], [4.904, 0.731, 12.521], [2.56, 8.988, 9.621], [4.51, 6.29, 13.23], [5.664, 2.043, 7.275], [4.088, 3.887, 6.334], [4.992, 8.235, 8.334], [1.633, 9.934, 10.573], [6.736, 4.058, 5.914], [1.089, 5.296, 10.22], [9.41, 3.754, 5.73], [3.945, 0.542, 21.672], [9.376, 0.454, 19.496], [2.532, 5.799, 22.157], [2.536, 7.551, 18.225], [2.722, 9.308, 20.07], [9.153, 2.3, 23.637], [9.155, 9.296, 23.638], [1.042, 9.408, 16.33], [1.417, 0.549, 21.872], [6.668, 4.05, 21.872], [1.095, 9.3, 23.684], [6.579, 5.807, 18.347], [10.449, 0.548, 23.264], [1.875, 5.728, 16.225], [5.865, 9.037, 16.537], [2.533, 9.298, 22.158], [7.982, 4.384, 17.991], [9.154, 5.8, 23.64], [8.416, 7.574, 15.028], [9.208, 4.236, 19.559], [10.699, 4.035, 18.101], [8.125, 0.385, 17.882], [7.906, 5.803, 20.038], [5.742, 0.986, 18.528], [4.007, 7.535, 19.558], [7.142, 2.4, 17.728], [9.196, 7.543, 21.68], [3.903, 9.296, 23.63], [9.197, 0.544, 21.681], [1.094, 2.3, 23.685], [1.354, 9.27, 18.309], [5.206, 9.17, 19.567], [1.316, 5.921, 18.336], [6.669, 0.551, 21.872], [3.943, 4.046, 21.674], [1.415, 4.049, 21.869], [5.196, 7.549, 23.259], [10.522, 7.437, 17.928], [7.785, 9.3, 22.165], [2.531, 2.3, 22.157], [7.97, 9.346, 20.021], [6.342, 2.299, 23.686], [5.207, 5.856, 19.828], [0.568, 3.154, 15.874], [3.969, 7.871, 15.701], [5.196, 0.548, 23.258], [10.449, 4.048, 23.263], [3.025, 6.586, 14.638], [3.207, 2.306, 19.951], [1.418, 7.548, 21.871], [6.67, 7.55, 21.874], [4.014, 4.113, 19.506], [5.196, 4.048, 23.258], [6.343, 5.798, 23.686], [6.789, 5.892, 15.959], [6.72, 9.516, 18.288], [10.445, 5.834, 19.861], [7.783, 2.3, 22.164], [3.901, 2.297, 23.628], [3.903, 5.8, 23.629], [1.096, 5.798, 23.684], [10.448, 7.548, 23.263], [6.825, 2.563, 15.795], [9.246, 7.56, 19.517], [3.945, 7.544, 21.673], [8.363, 2.333, 19.87], [0.486, 0.731, 18.444], [9.194, 4.047, 21.681], [7.784, 5.8, 22.166], [6.343, 9.301, 23.685], [4.011, 0.449, 19.466], [10.435, 9.181, 19.794], [4.957, 8.039, 16.6], [7.568, 5.412, 12.334], [1.544, 7.33, 13.751], [7.674, 7.58, 18.166], [10.338, 0.527, 14.445], [7.604, 6.788, 15.549], [2.87, 4.786, 16.453], [9.208, 2.48, 17.079], [5.043, 7.135, 17.688], [9.075, 2.221, 14.692], [2.941, 4.345, 17.747], [2.663, 5.701, 19.981], [1.818, 1.07, 16.053], [3.007, 10.565, 17.845], [10.48, 8.753, 14.469], [5.811, 4.083, 14.22], [5.621, 3.774, 18.367], [2.115, 3.557, 11.938], [10.343, 3.234, 17.02], [3.036, 0.358, 14.352]]}, "run_times": ["melt and quench of 2 cells with the learned potential PET-MAD, 64 runs (164 atoms): 2,577 to 6,967 s each on 4 vCPUs (AMD EPYC, Intel Xeon).", "r²SCAN relaxation, 128 runs (164 atoms): 108 to 1,309 s each on 16 vCPUs (AMD EPYC, Intel Xeon).", "HSE06 single point, 4 runs (164 atoms): 462 to 639 s each on 16 vCPUs (AMD EPYC)."]}